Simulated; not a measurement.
{"formula": "Ba2InGa4Al3", "space_group": "P-4m2", "property": "surface energy and work function", "of": {"face": "(1 0 0)", "terminations": ["BaInGa2Al, with BaGa2Al2 at 2.31 Å beneath it as cut", "BaGa2Al2, with BaInGa2Al at 2.31 Å beneath it as cut"]}, "method": {"name": "r²SCAN on a slab", "program": "dft", "known_error": "In our r²SCAN tests, work functions were 0.2 eV too low on average and up to 0.7 (37 faces of 16 crystals), and five elements' mean surface energies within 21% of measurement; compounds' are untested."}, "notes": ["The surface stress is rough: in our test on one face of a metal, it went from 0.8 to 1.9 N/m with the mesh and the thickness.", "The cut breaks 11.8 Ba–Ga (3.51 to 3.53 Å), 9.8 Ba–Al (3.52 to 3.67 Å), 5.9 Ga–Al (2.68 to 2.78 Å), 3.9 Ga–Ga (3.26 Å), 3.9 In–Al (3.26 Å), 2.0 Ba–In (3.67 Å) and 2.0 In–Ga (2.78 Å) bonds per nm², for the two new faces together.", "The slab's two sides differ, so its energy and stress are their means, and any pair of numbers is in the order of the terminations.", "The slab is bare and stoichiometric. A learned potential (PET-OMat) chose its cut and starting positions, from which r²SCAN relaxed it, with its middle held. A reconstruction may have been missed, and no other thickness was tried."], "values": {"mean_surface_energy_J_per_m2": 0.77, "work_function_eV": [3.55, 3.5], "mean_tensile_surface_stress_averaged_over_directions_N_per_m": 1.3, "outer_atoms_move_out_from_slab_middle_A": [{"Ba": 0.1, "In": 0.11, "Ga": {"least": -0.12, "greatest": 0.04}, "Al": 0.0}, {"Ba": 0.1, "Ga": 0.07, "Al": {"least": -0.09, "greatest": 0.04}}]}, "structure": {"cell": {"a": 4.616, "c": 11.05}, "sites": [["Ba", "2g", 0, 0.5, 0.258], ["In", "1a", 0, 0, 0], ["Ga", "1c", 0.5, 0.5, 0.5], ["Ga", "1d", 0, 0, 0.5], ["Ga", "2g", 0, 0.5, 0.8599], ["Al", "1b", 0.5, 0.5, 0], ["Al", "2g", 0, 0.5, 0.6226]], "relaxed_in": "r²SCAN", "starting_structure": "a calculated one from the Alexandria database", "slab": {"atoms": 30, "thickness_A": 13.8, "surface_cell": {"a": 4.62, "b": 11.05, "gamma": 90.0}}}, "ground_state": {"method": "r²SCAN", "program": "dft", "energy_above_hull_meV_per_atom": 23, "magnetic_order": "none"}, "run_times": {"this_property": ["The learned potential PET-OMat, first guess at the structure, which DFT may not use (10 atoms): 10 s on 4 vCPUs (AMD EPYC).", "The learned potential PET-OMat, screening and relaxations of candidate slabs, 3 runs (at most 112 atoms): from 33 s (1 face) to 6.0 min (13 faces) on 16 vCPUs (AMD EPYC), summing to 7.5 min.", "r²SCAN relaxation in a fixed cell, 4 runs (cell with vacuum): from 15 s (10 atoms, 64 k-points, 4 steps) to 67 s (40 atoms, 18 k-points, 5 steps) on 16 vCPUs, summing to 3.4 min.", "r²SCAN single point, 7 runs: from 13 s (10 atoms, 864 k-points) to 67 s (40 atoms, 45 k-points, cell with vacuum) on 16 vCPUs, summing to 4.3 min.", "r²SCAN single point (10 atoms, 144 k-points, cell with vacuum): 67 s on 4 vCPUs (Intel Xeon).", "Together these used 4.1 vCPU-hours.", "These runs were for 4 cuts of its faces together."]}}